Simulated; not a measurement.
{"formula": "ThO2", "space_group": "Fm-3m", "property": "surface energy and band edges", "of": {"face": "(1 1 0)", "termination": "half a plane of ThO2, with ThO2 at 1.98 Å beneath it as cut"}, "method": {"name": "r²SCAN on a slab, with HSE06 for the band edges that are marked so", "program": "dft", "known_error": "In our tests on ten faces, ionisation energies were on average 0.4 eV off in HSE06 and 0.8 in r²SCAN, and up to 1.1 and 1.7 too low (MgO), and seven faces' affinities 0.3 and 0.4 eV off on average, and up to 0.9 and 1.2; the surface energy is untested."}, "notes": ["The band edges are the crystal's own, and leave out the face's states in the gap.", "The cut leaves half of one plane on each side, and a face that ends in a whole plane can have very different values.", "The cut breaks 18.0 Th–O (2.43 Å) bonds per nm², for the two new faces together.", "The slab is bare and stoichiometric. A learned potential (PET-OMat) chose its cut and starting positions, from which r²SCAN relaxed it, with its middle held. A reconstruction may have been missed.", "The values leave out spin–orbit coupling.", "The remaining notes are on the crystal's structure and ground state.", "The gap in r²SCAN is typically 20 to 30% too narrow, by our tests."], "caution": "Some of these results are doubtful; see the notes after them.", "values": {"surface_energy_J_per_m2": 1.24, "ionisation_energy_eV": 5.51, "electron_affinity_eV": 0.6, "ionisation_energy_hse06_eV": 6.16, "electron_affinity_hse06_eV": 0.04, "gap_at_face_eV": 4.17, "filled_surface_states_above_valence_top_eV": 0.19, "empty_surface_states_below_conduction_bottom_eV": 0.55, "tensile_surface_stress_averaged_over_directions_N_per_m": 1.8, "outer_atoms_move_out_from_slab_middle_A": {"Th": -0.23, "O": -0.11}}, "structure": {"cell": {"a": 5.602}, "sites": [["Th", "4a", 0, 0, 0], ["O", "8c", 0.25, 0.25, 0.25]], "relaxed_in": "r²SCAN", "starting_structure": "a measured one from the Crystallography Open Database", "slab": {"atoms": 66, "thickness_A": 21.8, "surface_cell": {"a": 3.96, "b": 11.2, "gamma": 90.0}}}, "ground_state": {"method": "r²SCAN", "program": "dft", "energy_above_hull_meV_per_atom": 0, "magnetic_order": "none"}, "notes_on_the_results": {"notes": ["The lowest of the face's empty states lies only 1.15 eV under the vacuum level, and so may reach well outside the face.", "Another cut of this face gives 1.39 J/m²."]}, "run_times": {"this_property": ["The learned potential PET-OMat, first guess at the structure, which DFT may not use (3 atoms): 11 s on 4 vCPUs (AMD EPYC).", "The learned potential PET-OMat, screening and relaxations of candidate slabs, 3 runs (at most 128 atoms): from 35 s (1 face) to 47 s (7 faces) on 16 vCPUs, summing to 2.1 min.", "r²SCAN relaxation in a fixed cell (15 atoms, 25 k-points, cell with vacuum, 4 steps): 7 s on 4 vCPUs (AMD EPYC 9R45).", "r²SCAN single point, 3 runs: from 8 s (15 atoms, 36 k-points, cell with vacuum) to 15 s (6 atoms, 156 k-points) on 4 vCPUs (Intel Xeon), summing to 32 s.", "r²SCAN relaxation in a fixed cell, 7 runs (cell with vacuum): from 7 s (21 atoms, 25 k-points, 2 steps) to 37 s (66 atoms, 10 k-points, 6 steps) on 16 vCPUs (AMD EPYC), summing to 2.2 min.", "r²SCAN single point, 9 runs: from 6 s (3 atoms, 312 k-points) to 43 s (33 atoms, 24 k-points, cell with vacuum) on 4 vCPUs (AMD EPYC), summing to 3.0 min.", "r²SCAN single point, 4 runs (cell with vacuum): from 17 s (30 atoms, 18 k-points) to 28 s (66 atoms, 12 k-points) on 16 vCPUs (AMD EPYC), summing to 89 s.", "r²SCAN single point with band energies, 4 runs (cell with vacuum): from 10 s (21 atoms, 36 k-points, bands at 16 k-points) to 69 s (66 atoms, 12 k-points, bands at 21 k-points) on 16 vCPUs (AMD EPYC), summing to 2.7 min.", "r²SCAN single point with band energies, 2 runs (3 atoms, bands at 1 k-point): 4 s (6×6×6 k-mesh) and 5 s (5×5×5 k-mesh) on 4 vCPUs (AMD EPYC).", "HSE06 single point with band energies (3 atoms, 5×5×5 k-mesh, bands at 3 k-points): 4 s on 16 vCPUs (AMD EPYC).", "HSE06 single point, 4 runs (cell with vacuum): from 15 s (15 atoms, 16 k-points) to 1.8 min (48 atoms, 8 k-points) on 16 vCPUs (AMD EPYC), summing to 3.3 min.", "Together these used 3.4 vCPU-hours.", "These runs were for 4 cuts of its faces together."]}}